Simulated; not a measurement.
{"formula": "TaCoB4", "space_group": "P6/mmm", "property": "Bader charges", "method": {"name": "r²SCAN, with Bader's analysis of the density", "program": "our DFT code", "known_error": "In our tests on over 100 crystals, our DFT code's and VASP's mean charges of an element differed by 0.01 e in the median, and by about 0.3 e at most, in perchlorates, where our DFT code's match a calculation with all the electrons."}, "notes": ["A Bader charge is not an oxidation state: in a salt it's usually smaller, and in an alloy it also counts how the atoms share the space.", "Our own script averages the atoms' charges, and gives any maximum of the density on a bond between two like atoms of a non-metal or metalloid to those atoms.", "Electrons between the atoms, as in an electride, count as an atom's unless the density has a maximum there.", "The values leave out spin–orbit coupling.", "The remaining notes are on the crystal's structure and ground state.", "r²SCAN puts the magnetic metals Cr, Fe and Co too low in energy beside many of their compounds, so one that has been made can seem unstable, most of all where that element is among its competing phases."], "values": {"mean_charges_e": {"Ta": 1.64, "Co": 0.42, "B": -0.51}, "mean_basin_volumes_Å3": {"Ta": 10.8, "Co": 8.4, "B": 7.3}}, "structure": {"cell": {"a": 3.074, "c": 5.935}, "sites": [["Ta", "1a", 0, 0, 0], ["Co", "1b", 0, 0, 0.5], ["B", "4h", "1/3", "2/3", 0.2738]], "relaxed_in": "r²SCAN", "starting_structure": "a calculated one from the Open Quantum Materials Database"}, "ground_state": {"method": "r²SCAN", "program": "our DFT code", "energy_above_hull_meV_per_atom": 135, "magnetic_order": "none"}, "run_times": {"this_property": ["Our DFT code, r²SCAN single point with Bader charges (6 atoms, 2,304 k-points): 14 s on 4 vCPUs (AMD EPYC)."]}}